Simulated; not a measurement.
{"step": "Mo(cyclo[CCHCHCHCH])* → Mo* + cyclo[CCHCHCHCH]*", "face": "tetragonal MoSi₂(112)", "about": "Part of a network of reactions for the thermal atomic layer deposition of MoSi2 on itself. The slab was cut from the crystal at rev-vdW-DF2's lattice (a = 3.215, c = 7.867 Å), and is 8.3 Å thick, with its lowest 57% of atoms held and Si outermost. In rev-vdW-DF2 it had the lowest surface energy of 19 endings of 9 low-index faces that aren't polar, each in its smallest cell, at chemical potentials midway between those of the film's equilibria with its two neighbouring solids. In rev-vdW-DF2's tests of this slab with Cl, CO and an adatom, a finer k-mesh than the energies' moved an energy of adsorption by up to 0.02 eV (1.8%), a wider cell (where the site was the same) by 0.03 eV (2.3%), and more held layers by 0.09 eV (7.4%), where the percentages are of those energies' mean size. Its outer atoms shift off their symmetric places, in patterns that lie within 0.02 eV a cell of one another. The film is taken to be this form of the crystal, though it may grow in another, or be amorphous.", "method": "Plane-wave PAW DFT in our DFT code. rev-vdW-DF2 made the structures and vibrations, from starts that learned potentials proposed, and r²SCAN+rVV10, optB88-vdW and RPBE are single points on those structures. optB88-vdW is close kin to rev-vdW-DF2, so their agreement shows little, and RPBE has no dispersion, so it binds large fragments too weakly. A star marks what is adsorbed. Each fragment is alone in its cell on a clean face, where a film that grows is crowded and rough. Energies are electronic, with no zero-point energy unless they say so. The slab is Mo24Si60, with its lowest 48 atoms held, in a cell of 1.24 nm² by 25 Å, with a dipole correction. Its k-mesh is 2×2 shifted for structures and 3×3 for energies, which are extrapolated from a Gaussian smearing of 0.2 eV. Each energy had a search for lower electronic states. rev-vdW-DF2's also tested for a magnet, and the other methods have spin only where it found one. Wavenumbers are with the slab held still, so by the reduced mass the stretch of a bond to one of its atoms is too low, by up to about half where that atom is much the lighter. Reactants and products are each at their lowest found, and apart, from runs that aren't among those timed here. Atoms count as bonded within 1.22 times the sum of their covalent radii plus 0.1 Å, and hollows of different stacking aren't told apart.", "search": "The learned potential PET-MAD began 32 scans, and refined the lowest, which it also tried at 24 other places. Another learned potential climbed from 32 copies of the lowest tops. DFT tried 3 of the lowest paths, and a lower one may exist. Moves between sites and conformers are taken to be faster than the step. One calculator jumped between all these structures, which is the likely cause of any warning on its trajectory's energy.", "known_errors": ["Against 15 barriers of small molecules on Ru, Rh, Ir and NiAl, derived from measurements (three are those of functionals that match molecular beams, one of them RPBE), the mean absolute error was 0.41 eV (46% of the mean size) in rev-vdW-DF2, 0.50 (55%) in r²SCAN+rVV10, 0.35 (39%) in optB88-vdW and 0.16 (18%) in RPBE. On average rev-vdW-DF2 put the 7 from the gas 0.56 eV (77%) too low, the 5 splittings on the surface 0.29 eV (31%) too low and the 3 recombinations 0.28 eV (22%) too high. In rev-vdW-DF2, 29 differences between them of over 0.2 eV (0.87 on average) were 58% off, and 86% had the right sign. So rev-vdW-DF2 missed our pass mark (0.2 eV and 25%, with differences under 50% off and 85% right in sign). RPBE met it. Trends between faces are barely tested. No measured case had a halogen, a precursor or a large ligand, or was on Mo or a silicide.", "In all 26 whole reactions that were checked against tabulated enthalpies (of metal halides, carbonyls and RuO₄), all four methods put the way from the gaseous precursor to the film too far uphill, by a mean 1.6 to 1.9 eV a molecule (47% to 57% of the mean size). Their spread doesn't show this error, and how it's shared among the steps is unknown.", "A random 162 steps were searched again on PET-MAD alone, about three times as hard and from another seed. In rev-vdW-DF2 its top was over 0.1 eV lower (about 14% of a typical barrier) in 24, and that much higher in 11. Only 10 of the lower ones were converged saddles that lead to the products, and those were at most 0.5 eV lower.", "As a test of the program alone, VASP made r²SCAN+rVV10 single points on the same structures for 1099 steps of smaller fragments without spin. Its barriers differed from our DFT code's by a mean 0.004 eV (0.6% of their mean size), and by at most 0.03."], "outcome": "The top is a saddle that was converged on DFT's forces, with a negative curvature along its mode. DFT relaxations from its two sides gave the structures before and after it. Those could stop at 0.05 eV/Å, so either may be a shelf and no true minimum.", "top_above_the_reactants_eV": {"rev-vdW-DF2": 3.1, "r²SCAN+rVV10": 3.34, "optB88-vdW": 2.93, "RPBE": 2.85, "range": "0.49 eV, 16% of their mean size (0.41 eV without RPBE)"}, "reaction_energy_eV": {"rev-vdW-DF2": 2.08, "r²SCAN+rVV10": 2.21, "optB88-vdW": 2.04, "RPBE": 2.17, "range": "0.17 eV, 8% of their mean size (0.17 eV without RPBE)", "signs": "agree"}, "rates": {"about": "By transition-state theory, at kT/h over the highest in free energy of the top and the two sides, with no tunnelling, diffusion or count of equivalent paths. Where two fragments meet, a constant is per site, and is to be multiplied by both coverages. The adsorbate's atoms vibrate harmonically on a rigid slab, with imaginary modes and those under 50 cm⁻¹ raised to that, which understates the entropy of what is loosely bound.", "°C": [200, 300, 400], "forward": {"rev-vdW-DF2_zero_point_change_to_the_top_eV": -0.08, "rev-vdW-DF2_prefactor_over_the_top_at_300_°C_per_s": "8.9e+13", "log10_rate_constant_per_s": {"rev-vdW-DF2": [-18.3, -12.6, -8.6], "r²SCAN+rVV10": [-20.9, -14.7, -10.4], "optB88-vdW": [-16.5, -11.1, -7.3], "RPBE": [-15.6, -10.4, -6.7], "range": [5.3, 4.3, 3.7], "range_without_RPBE": [4.4, 3.6, 3.1]}}, "backward": {"rev-vdW-DF2_zero_point_change_to_the_top_eV": -0.04, "rev-vdW-DF2_prefactor_over_the_top_at_300_°C_per_s": "5.9e+13", "log10_rate_constant_per_s": {"rev-vdW-DF2": [3.3, 5.2, 6.5], "r²SCAN+rVV10": [2.1, 4.2, 5.7], "optB88-vdW": [4.6, 6.3, 7.4], "RPBE": [6.9, 8.2, 9.0], "range": [4.8, 4.0, 3.3], "range_without_RPBE": [2.5, 2.1, 1.7]}}}, "in_rev-vdW-DF2": {"apart": {"Mo(cyclo[CCHCHCHCH])*": "Mo to 2 Mo and 5 Si; C to 1 Si", "Mo*": "Mo to 2 Mo and 5 Si", "cyclo[CCHCHCHCH]*": "C to 1 Mo and 1 Si; C to 1 Si; C to 1 Mo"}, "along_the_path": {"before": {"eV_against_the_top_on_the_structures_mesh": -3.06, "parting_Mo1–C2_Å": 2.23, "bonded": "Mo to 2 Mo and 5 Si; C to 1 Si"}, "top": {"eV_against_the_top_on_the_structures_mesh": 0.0, "parting_Mo1–C2_Å": 3.4, "bonded": "Mo to 2 Mo and 5 Si; C to 1 Si"}, "after": {"eV_against_the_top_on_the_structures_mesh": -0.42, "parting_Mo1–C2_Å": 3.87, "bonded": "Mo to 2 Mo and 5 Si; C to 1 Si (×2)"}}, "at_the_top": {"bonds_to_the_slab_Å": {"Mo1–Si(s)": [2.46, 2.46, 2.47, 2.52, 2.54], "Mo1–Mo(s)": [3.12, 3.2], "C2–Si(s)": [1.82]}, "own_bonds_Å": {"C2–C3": 1.46, "C3–C5": 1.39, "C5–C7": 1.44, "C2–C9": 1.44, "C7–C9": 1.39}, "bader_charge_e": -0.95, "bader_charges_e": {"Mo1": 0.09, "C2": -0.84, "C3": -0.09, "C5": -0.05, "C7": -0.05, "C9": -0.07}, "work_function_eV": {"clean": 4.58, "with_it": 4.8}, "d_band_centre_of_the_bonded_atoms_when_clean_eV": -0.28, "largest_move_of_a_slab_atom_Å": 0.41, "wavenumbers_cm-1": "55i 50 60 113 164 182 208 214 277 552 587 675 700 781 827 838 861 991 1016 1045 1107 1160 1251 1295 1383 1438 3101 3109 3120 3129", "structure_Å": "Mo1 0.00 0.00 0.69; C2 1.35 -2.89 1.85; C3 0.90 -4.10 2.52; H4 -0.01 -4.65 2.26; C5 1.80 -4.40 3.53; H6 1.75 -5.25 4.20; C7 2.82 -3.38 3.54; H8 3.67 -3.35 4.22; C9 2.54 -2.46 2.53; H10 3.15 -1.60 2.26; Si(s) 0.04 -0.04 -1.77; Mo(s) -0.77 2.40 -1.16; Mo(s) 2.47 -0.82 -1.17; Si(s) 1.57 1.59 -0.33; Si(s) -1.54 -1.64 -0.49; Si(s) -2.27 0.76 0.10; Si(s) 0.84 -2.32 0.19"}}, "run_times": ["a search for a fragment's poses with the learned potential PET-MAD (94 atoms): 865 s on 16 vCPUs (AMD EPYC).", "a search for a step's saddles with the learned potential PET-MAD (94 atoms): 1,609 s on 16 vCPUs (AMD EPYC).", "rev-vdW-DF2 search for a saddle and its ends in our DFT code, with the learned potential PET-MAD choosing the steps, 2 runs (94 atoms): 897 to 1,099 s each on 16 vCPUs (Intel Xeon).", "rev-vdW-DF2 relaxation of a slab in our DFT code (84 atoms): 23 s on 16 vCPUs (AMD EPYC).", "rev-vdW-DF2 single point on a slab in our DFT code, with a search for lower electronic states, 3 runs (84 to 94 atoms): 16 to 261 s each on 16 vCPUs (AMD EPYC).", "r²SCAN+rVV10 single point on a slab in our DFT code, with a search for lower electronic states, 2 runs (84 to 94 atoms): 92 to 131 s each on 16 vCPUs (AMD EPYC).", "optB88-vdW single point on a slab in our DFT code, with a search for lower electronic states, 2 runs (84 to 94 atoms): 29 to 43 s each on 16 vCPUs (AMD EPYC).", "RPBE single point on a slab in our DFT code, with a search for lower electronic states, 2 runs (84 to 94 atoms): 34 to 41 s each on 16 vCPUs (AMD EPYC).", "searches for saddles and their ends with a learned potential, and not DFT (94 atoms): 35 s on one shared H100.", "rev-vdW-DF2 force constants of an adsorbate by finite differences in our DFT code, 2 runs (94 atoms): 439 to 566 s each on 16 vCPUs (AMD EPYC, Intel Xeon)."]}